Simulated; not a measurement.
{"formula": "BiMgS2Cl", "space_group": "C2/m", "property": "refractive index and optical absorption", "method": {"name": "r²SCAN by independent particles, moved to HSE06's gap, without excitons, local fields, phonons or spin–orbit coupling", "program": "dft", "known_error": "In our tests on 54 crystals with direct gaps over 1.2 eV, it missed the refractive index measured below the gap by 3% on average, while Abbe numbers were about a quarter too high, and absorption near the edge was often only half the measured."}, "notes": ["If p, d or f levels of Bi form a band edge, spin–orbit coupling mixes them, which can shrink the spread between polarisations.", "The onsets share the error of HSE06's gap. In our tests on 56 compounds of Tl, Pb or Bi, HSE06 without spin–orbit coupling missed the measured gap by 0.5 eV on average, and was usually too wide.", "Coordinates of k are in the reciprocal axes of the conventional cell.", "The remaining notes are on the crystal's structure and ground state.", "Without spin–orbit coupling, the gap in r²SCAN of a compound of Pb, Bi or Po can be far wider than the real one, as it is in PbTe and Bi₂Te₃.", "With spin–orbit coupling a gap in r²SCAN is usually too narrow, so it needn't be nearer the real one than the gap without."], "caution": "Some of these results are doubtful; see the notes after them.", "values": {"refractive_index_at_long_wavelengths": 2.53, "electronic_permittivity": 6.41, "refractive_index_at_589_nm": 2.71, "refractive_index_at_589_nm_by_polarisation": {"at 33° from c": 2.49, "at 33° from a": 2.79, "along b": 2.83}, "birefringence_at_long_wavelengths": 0.254, "birefringence_at_589_nm": 0.337, "abbe_number": 11, "onset_of_direct_absorption_at_1_per_μm_eV": 3.32, "onset_above_band_gap_eV": 0.26, "onset_of_direct_absorption_at_10_per_μm_eV": 3.56, "direct_absorption_at_589_nm_per_μm": 0, "efficiency_of_an_ideal_solar_cell_0.5_μm_thick_by_direct_absorption_percent": 1.9}, "structure": {"cell": {"a": 12.543, "b": 3.865, "c": 9.508, "beta": 89.78}, "sites": [["Bi", "4i", 0.2835, 0, 0.2016], ["Mg", "2a", 0, 0, 0], ["Mg", "2c", 0, 0, 0.5], ["S", "4i", 0.0736, 0, 0.7515], ["S", "4i", 0.3626, 0, 0.9488], ["Cl", "4i", 0.3734, 0, 0.5624]], "relaxed_in": "r²SCAN", "starting_structure": "a calculated one from the Open Quantum Materials Database"}, "ground_state": {"method": "r²SCAN", "program": "dft", "energy_above_hull_meV_per_atom": 0, "magnetic_order": "none"}, "notes_on_the_results": {"notes": ["Every transition is moved up by 0.41 eV, which makes the least direct gap 3.30 eV, as in HSE06. The band gap in HSE06 is 3.06 eV, and without phonons nothing is absorbed between the two.", "The transition across r²SCAN's least direct gap, at a point near k = (0.79, 0, −0.01), is allowed: its Kane energy 2|p|²/m is 1.04 eV, as a mean over polarisations.", "Some polarisation reaches 1 per μm at 3.30 eV, and at 3.48 eV all of them do, a spread of 0.18 eV. The first polarisation lies at 33° from a and the last along b, 90° apart.", "Up to 10 eV, the mean ε₂, smoothed by 0.1 eV, has a peak of 17 at 5.0 eV.", "Sunlight (AM1.5G) offers 1.5 mA/cm² above the band gap of 3.06 eV, of which a film 500 nm thick on a mirror, with no reflection at its front, absorbs 0.8 by direct transitions. With only the radiative loss of a perfect absorber with that gap, a film's efficiency would be 1.9%.", "Spin–orbit coupling, which is left out, narrows the least direct gap by 0.64 eV, and may move the onsets by as much. The Abbe number would be lower, with the edge so near to blue light. A solar cell's efficiency could be far from this one."]}, "run_times": {"this_property": ["HSE06 single point with band energies (10 atoms, 48 k-points, bands at 6 k-points): 26 s on 16 vCPUs (Intel Xeon).", "r²SCAN single point with independent-particle optics (10 atoms, 80 k-points, 40-point k-mesh for the optics, 88 bands, k·p interpolation between the k-points): 78 s on 4 vCPUs (Intel Xeon).", "r²SCAN single point with independent-particle optics (10 atoms, 80 k-points, 1 k-point for the optics, 20 empty bands): 25 s on 4 vCPUs (Intel Xeon).", "Together these used 14 vCPU-minutes."]}}